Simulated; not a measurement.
{"formula": "TiV3Al2", "space_group": "P4/nmm", "property": "relaxed structure and formation energy", "method": {"name": "r²SCAN", "program": "dft", "known_error": "On magnetic metals in our tests, it missed measured formation enthalpies by 0.08 eV per atom and volumes by 2% on average. Its competing phases and elements may have used any of our builds. Put on one zero, their energies agreed within 0.13 meV per atom in nine of ten, but about one magnetic run in fifty ended in another state."}, "notes": ["A learned potential took the relaxation's first steps, and DFT finished it. No distortion of lower symmetry was looked for, except any that an order of spins or orbitals brings, so the crystal may be unstable against one.", "The hull is built from a list of measured and predicted phases of these elements, in the same method. Most of those were relaxed by a learned potential and then loosely by DFT, which in a few left the potential's cell as it was.", "In our tests the cohesive energies of 22 transition metals missed by 0.4 eV per atom on average, and a compound carries its elements' errors in proportion.", "The states at the Fermi level are averaged over about 0.1 eV.", "A label such as V1 counts that element's sites, in the structure's order.", "The formation energy is relative to ω-Ti (lower in r²SCAN than its usual form), bcc V and fcc Al.", "Our list of phases has no other structure of this formula, so none was compared.", "r²SCAN can give a metal moments that are too large, or that the real one lacks, and can choose the wrong order.", "r²SCAN's large moments on V made several metals' volumes over 5% too large in our tests."], "values": {"formation_energy_eV_per_atom": -0.249, "energy_above_hull_meV_per_atom": 85, "cohesive_energy_eV_per_atom": 4.56, "band_gap_eV": 0.0, "states_at_fermi_level_per_eV_per_atom": 0.52, "unenhanced_sommerfeld_coefficient_mJ_per_K2_per_mol_of_atoms": 1.23, "density_g_per_cm3": 4.67, "volume_Å3_per_atom": 15.09, "magnetic_order": "antiferromagnetic", "kind_of_order_is_decided_in_this_method": true, "net_moment_μB_per_formula_unit": 0.0, "dimensions_of_bonding": 3, "is_polar": false, "nearest_neighbours_Å": {"V–V": 2.61, "Ti–V": 2.64, "V–Al": 2.7, "Ti–Al": 2.73}, "neighbours": {"Ti": "9 V (4 at 2.64, 4 at 3.17 and 1 at 3.19 Å) and 5 Al (4 at 2.73 and 1 at 2.97 Å)", "V1": "4 V at 2.61 Å, 5 Al (4 at 2.77 and 1 at 2.84 Å) and 5 Ti (4 at 3.17 and 1 at 3.19 Å)", "V2": "7 V (2 at 2.61, 1 at 3.09 and 4 at 3.17 Å), 2 Ti at 2.64 Å and 5 Al (2 at 2.70, 2 at 2.75 and 1 at 2.95 Å)", "Al1": "4 Ti at 2.73 Å, 6 V (4 at 2.77 and 2 at 2.95 Å) and 4 Al at 3.17 Å", "Al2": "9 V (4 at 2.70, 4 at 2.75 and 1 at 2.84 Å), 1 Ti at 2.97 Å and 4 Al at 3.17 Å"}, "lowest_mixture_of_other_formulas": [{"formula": "V3Al", "space_group": "Fm-3m", "share_of_atoms": 0.667, "formation_energy_eV_per_atom": -0.278, "structure_is_from": "our own calculations"}, {"formula": "TiAl", "space_group": "P4/mmm", "share_of_atoms": 0.333, "formation_energy_eV_per_atom": -0.444, "structure_is_from": "the Materials Project"}], "energy_above_that_mixture_meV_per_atom": 85}, "structure": {"origin_choice": 2, "cell": {"a": 4.487, "c": 8.996}, "sites": [["Ti", "2c", 0.25, 0.25, 0.1739], ["V", "2c", 0.25, 0.25, 0.8198], ["V", "4f", 0.75, 0.25, 0.3283], ["Al", "2a", 0.75, 0.25, 0], ["Al", "2c", 0.25, 0.25, 0.5045]], "relaxed_in": "r²SCAN", "before_relaxation": {"source": "a calculated one from the Alexandria database", "space_group": "P4/nmm", "origin_choice": 2, "cell": {"a": 4.497, "c": 8.776}, "sites": [["Ti", "2c", 0.25, 0.25, 0.1783], ["V", "2c", 0.25, 0.25, 0.8144], ["V", "4f", 0.75, 0.25, 0.3282], ["Al", "2a", 0.75, 0.25, 0], ["Al", "2c", 0.25, 0.25, 0.5012]]}}, "run_times": {"relaxation_and_ground_state": ["The learned potential PET-OMat, first guess at the structure, which DFT may not use (12 atoms): 11 s on 4 vCPUs (AMD EPYC).", "r²SCAN single point (12 atoms, 75 k-points, spin-polarised): 1.8 min on 4 vCPUs (AMD EPYC).", "r²SCAN single point, 2 runs (12 atoms, 294 k-points, spin-polarised, light settings): 26 s to 3.1 min each on 16 vCPUs (AMD EPYC).", "r²SCAN relaxation, 4 runs (spin-polarised): from 19 s (12 atoms, 216 k-points, 6 steps) to 50 s (24 atoms, 108 k-points, 9 steps) on 16 vCPUs (AMD EPYC), summing to 2.2 min.", "r²SCAN single point, 22 runs (12 atoms, light settings): from 9 s (294 k-points) to 54 s (294 k-points, spin-polarised) on 4 vCPUs (AMD EPYC), summing to 11 min.", "r²SCAN single point, 39 runs (spin-polarised): from 5 s (24 atoms, 144 k-points, light settings) to 27 s (12 atoms, 294 k-points, light settings) on 16 vCPUs (AMD EPYC), summing to 10 min.", "r²SCAN single point with band energies (24 atoms, 256 k-points, bands at 77 k-points, spin-polarised): 50 s on 16 vCPUs (AMD EPYC).", "Together these used 5.4 vCPU-hours."]}}